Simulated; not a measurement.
{"series": "infrared bands: on amorphous SiO₂ with 4.1 OH per nm²: first HfL₄ binds at O–H and loses L as HL; and in this step the grafted group loses L as HL to another O–H", "what_changes": "the ligand L", "about": "These values are gathered from the members' own records, and the series may have further members that aren't given here. A pair of members is compared in the methods that have both. The methods disagree on it if two put it in opposite orders, each by more than any stated margin, and it's otherwise too close to tell if one is within that margin. Signs are counted likewise. A percentage is null where the mean size is within the margin. Agreement between methods doesn't show that they're right.", "quantities": [{"quantity": "the harmonic wavenumber of the mean O–H stretch of OH on A, after the step, in cm⁻¹", "methods_and_checks": ["Plane-wave PAW DFT on slabs in VASP 6.6.1, with each method's force constants at its own minimum, for the atoms around the named group alone. In the quantity's name, M stands for an added group's central atom, A for one of the face's own atoms other than C, N, O or a chalcogen, and Hal for a halogen. A mean is over r²SCAN+rVV10's modes of that motion, by our code's assignment, whatever their phase or intensity, so neither it nor a highest mode need be where a member's band peaks. The other methods' modes are matched to those. Anharmonicity, which these values lack, lowers a stretch of H by about 4%, or more if it's hydrogen-bonded. Against 27 measured bands of groups on oxides and nitrides, mostly as powders or films, r²SCAN+rVV10's wavenumbers (with anharmonicity for stretches of H, and otherwise harmonic) are a median 1.5% off, or 27 cm⁻¹, with 11 too high. 25 are within 6%, and the worst is 9% off. Of 24 differences of 20 cm⁻¹ or more between like bands, 19 have the right sign, and their median error is 60%. 2 more measured bands couldn't be matched with a calculated one. 1 hadn't finished, and couldn't turn the verdict. That missed our marks, which were a median of 2.5%, nine in ten within 6%, four signs in five, and differences to 50%."], "members": [{"member": "Br", "note": "Here it's the mean O–H stretch of OH on Si.", "r²SCAN+rVV10": 3829.0, "rev-vdW-DF2": 3691.0, "PBEsol": 3724.0}, {"member": "Cl", "note": "Here it's the mean O–H stretch of OH on Si.", "r²SCAN+rVV10": 3831.0, "rev-vdW-DF2": 3698.0, "PBEsol": 3732.0}, {"member": "I", "note": "Here it's the mean O–H stretch of OH on Si.", "r²SCAN+rVV10": 3797.0, "rev-vdW-DF2": 3653.0, "PBEsol": 3684.0}], "agreement": {"margin": 10.0, "all methods": {"on_each_member's_sign": {"agree": 3, "disagree": 0}, "on_each_pair's_order": {"agree": 2, "disagree": 0, "too_close_to_tell": 1}}, "rev-vdW-DF2 against r²SCAN+rVV10": {"on_each_member's_sign": {"agree": 3, "disagree": 0}, "on_each_pair's_order": {"agree": 2, "disagree": 0, "too_close_to_tell": 1}, "mean_difference": -138.0, "mean_absolute_difference_as_percent_of_the_mean_size": 3.6, "mean_absolute_difference_in_changes_between_members_as_percent_of_their_mean_size": 32.4}, "PBEsol against r²SCAN+rVV10": {"on_each_member's_sign": {"agree": 3, "disagree": 0}, "on_each_pair's_order": {"agree": 2, "disagree": 0, "too_close_to_tell": 1}, "mean_difference": -106.0, "mean_absolute_difference_as_percent_of_the_mean_size": 2.8, "mean_absolute_difference_in_changes_between_members_as_percent_of_their_mean_size": 41.2}}}]}